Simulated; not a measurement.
{"material": "amorphous Hf₀.₆Dy₀.₄O₁.₈ on 4H-SiC", "family": "amorphous insulators on GaN and silicon carbide", "design": {"channel": "4H-SiC", "host": "Hf", "guest": "Dy", "share": 0.4, "nitrogen": 0}, "what": "one cell of amorphous Hf₀.₆Dy₀.₄O₁.₈", "formula": "Dy14Hf21O63", "method": "Quenched from the melt with the learned potential PET-MAD, which also gave the vibrations, and relaxed with its cell in r²SCAN (our DFT code). The gap with vibrations is from one snapshot, so its difference from the gap at rest is noisy. A gap is at Γ. It passes over one filled level for every 20 anions, and up to as many empty ones that are spread over fewer than ten atoms. The optical permittivity is from r²SCAN in VASP.", "check_against_measurements": {"summary": "Barriers for holes were compared with 18 photoemission values from three groups, mostly of simple oxides on GaN. A change of insulator within one group's values was 0.63 eV off, against 1.03 eV for predicting no change, but among the metal oxides alone it was hardly better than predicting no change. Barriers for electrons failed the same check (1.6 eV off, no better than no change), and oxynitrides, the interface's own dipole and the other properties are unchecked.", "properties": {"barrier for holes": {"bar": "missed, with an error in a change of 0.63 eV, where 0.5 was allowed and predicting no change gives 1.03", "least_change_taken_as_resolved": "0.65 eV"}}, "failed": {"barrier for electrons": "an error in a change of 1.63 eV, against a bar of 0.50 and 1.60 for predicting no change"}}, "known_limit": "Against 12 measured cases on GaN and SiC, ten of this method's conduction edges were within about 0.8 eV, as often high as low. MgO's was about 3 eV too low, and that of an oxide of Al and Ti 1.5 eV too high. So a change in the barrier for electrons between insulators was no better than predicting none. Where our DFT code holds a lanthanide's 4f shell in the core, it uses pslibrary's PAW files with an added f projector. That projector was set by agreement with VASP, so a repeat in VASP isn't wholly independent.", "caveats": ["The learned potential treated Dy as Y. DFT has Dy with its 4f shell in the core, so the edges leave out any 4f levels.", "By our own rule, a cell is partly crystallised if its cations' strongest Bragg peak is over half a perfect crystal's. Glassy ones have 0.15 to 0.4 of it, and some lie between.", "The hybrid's gaps of these glasses can miss those of real films by about 2 eV either way. Silica's is 9.9 eV against a measured 8.9 (Afanas'ev and Stesmans, 2000), and MgO's barriers on GaN are 2.3 eV for holes and 0.1 for electrons, against a measured 1.2 and 2.8 (Supardan and colleagues, 2019)."], "quench_ps": 13.8, "partly_crystallised": false, "density_g_cm3": 8.91, "optical_permittivity_zz": 4.053, "gap_ev": {"r2scan": 4.644, "hse06": 5.678, "dielectric_dependent_pbe0": 6.391, "dielectric_dependent_pbe0_with_vibrations": 6.2}, "cations": {"Dy": {"anions_around": 6.786, "median_bond_angstrom": 2.317}, "Hf": {"anions_around": 6.095, "median_bond_angstrom": 2.095}}, "largest_force_left_ev_angstrom": 0.045, "structure_from_learned_potential": {"lattice_angstrom": [[10.964, 0.0, 0.0], [0.0, 10.964, 0.0], [0.0, 0.0, 10.964]], "sites_fractional": [["O", 0.4752, 0.4651, 0.1177], ["Dy", 0.9936, 0.707, 0.0491], ["Hf", 0.9095, 0.3814, 0.1109], ["Dy", 0.6663, 0.0885, 0.7856], ["O", 0.8871, 0.1877, 0.1343], ["O", 0.5757, 0.7825, 0.0932], ["O", 0.0149, 0.053, 0.6192], ["Dy", 0.8968, 0.8868, 0.6823], ["Dy", 0.1531, 0.957, 0.4717], ["Hf", 0.7076, 0.5447, 0.9183], ["O", 0.3115, 0.2229, 0.7256], ["O", 0.393, 0.162, 0.1168], ["Hf", 0.5809, 0.3095, 0.5005], ["Hf", 0.3631, 0.5909, 0.6419], ["O", 0.2377, 0.293, 0.2997], ["O", 0.4935, 0.3328, 0.3331], ["O", 0.7867, 0.9894, 0.3334], ["O", 0.2441, 0.0445, 0.286], ["Hf", 0.0962, 0.1749, 0.2509], ["O", 0.3638, 0.7493, 0.7594], ["Hf", 0.9147, 0.8541, 0.3198], ["Dy", 0.9502, 0.0771, 0.9663], ["O", 0.8619, 0.3001, 0.5787], ["O", 0.6895, 0.4508, 0.4449], ["O", 0.5427, 0.07, 0.2661], ["Hf", 0.1575, 0.4634, 0.2514], ["O", 0.458, 0.4263, 0.5956], ["O", 0.0829, 0.8749, 0.979], ["O", 0.3515, 0.9235, 0.4923], ["Hf", 0.8666, 0.3575, 0.7545], ["O", 0.1196, 0.0814, 0.0913], ["O", 0.9004, 0.5485, 0.5648], ["Hf", 0.1951, 0.9174, 0.1375], ["O", 0.5986, 0.2487, 0.6745], ["O", 0.7037, 0.5611, 0.1144], ["O", 0.8347, 0.6912, 0.9289], ["Dy", 0.4923, 0.964, 0.0959], ["O", 0.2688, 0.6721, 0.5028], ["O", 0.9928, 0.8248, 0.4879], ["O", 0.187, 0.5439, 0.6846], ["O", 0.2817, 0.5855, 0.2297], ["Hf", 0.2093, 0.8248, 0.839], ["O", 0.4966, 0.1746, 0.8876], ["O", 0.5303, 0.9744, 0.6567], ["O", 0.7419, 0.4969, 0.7406], ["Dy", 0.2858, 0.1279, 0.9254], ["O", 0.323, 0.3322, 0.9437], ["O", 0.5775, 0.8377, 0.3471], ["Dy", 0.8818, 0.1233, 0.478], ["O", 0.0606, 0.504, 0.3967], ["O", 0.5817, 0.9223, 0.8828], ["Hf", 0.387, 0.1771, 0.3081], ["O", 0.7631, 0.0231, 0.603], ["O", 0.0993, 0.1387, 0.8571], ["O", 0.601, 0.6884, 0.8788], ["O", 0.051, 0.3498, 0.7436], ["O", 0.0175, 0.5348, 0.1413], ["O", 0.8285, 0.8047, 0.146], ["Dy", 0.0757, 0.6418, 0.5569], ["O", 0.3147, 0.9324, 0.9881], ["O", 0.2594, 0.9864, 0.749], ["O", 0.697, 0.0098, 0.0764], ["O", 0.4665, 0.1525, 0.4824], ["O", 0.2087, 0.6571, 0.9574], ["Hf", 0.7204, 0.1279, 0.2129], ["Hf", 0.1227, 0.1876, 0.687], ["Hf", 0.3694, 0.0587, 0.6175], ["Hf", 0.7212, 0.8337, 0.9722], ["O", 0.2171, 0.1339, 0.5304], ["Dy", 0.7136, 0.62, 0.5644], ["Hf", 0.6221, 0.4461, 0.2469], ["O", 0.8329, 0.9463, 0.8671], ["Dy", 0.1972, 0.4716, 0.8622], ["O", 0.3854, 0.5065, 0.806], ["Dy", 0.3919, 0.6452, 0.0789], ["O", 0.8169, 0.4168, 0.263], ["Dy", 0.6125, 0.9959, 0.458], ["O", 0.5848, 0.398, 0.9026], ["O", 0.5467, 0.6069, 0.3028], ["Hf", 0.4613, 0.3387, 0.7705], ["O", 0.6465, 0.2842, 0.1386], ["O", 0.8001, 0.7161, 0.3774], ["O", 0.8684, 0.4312, 0.9406], ["O", 0.7227, 0.7832, 0.6759], ["O", 0.7029, 0.1975, 0.4011], ["O", 0.8308, 0.2013, 0.8366], ["Hf", 0.8937, 0.4171, 0.4347], ["O", 0.0151, 0.0252, 0.3428], ["O", 0.3494, 0.8244, 0.1948], ["O", 0.0836, 0.3244, 0.1316], ["Hf", 0.545, 0.8029, 0.7381], ["Hf", 0.4887, 0.3048, 0.0359], ["Dy", 0.4029, 0.7446, 0.3789], ["O", 0.0752, 0.7851, 0.7253], ["O", 0.9866, 0.2673, 0.3715], ["O", 0.5162, 0.6882, 0.5817], ["O", 0.0691, 0.8096, 0.2209], ["Hf", 0.6742, 0.7241, 0.2413]]}, "structure_after_r2scan": {"lattice_angstrom": [[10.905, -0.014, 0.088], [-0.014, 11.045, -0.108], [0.088, -0.108, 10.881]], "sites_fractional": [["O", 0.476, 0.467, 0.1194], ["Dy", 0.9969, 0.7057, 0.0478], ["Hf", 0.9131, 0.3825, 0.1101], ["Dy", 0.665, 0.0864, 0.7867], ["O", 0.8916, 0.1911, 0.1378], ["O", 0.5791, 0.7894, 0.097], ["O", 0.0147, 0.0573, 0.6155], ["Dy", 0.8981, 0.8892, 0.6774], ["Dy", 0.1479, 0.9643, 0.4666], ["Hf", 0.706, 0.5448, 0.919], ["O", 0.3099, 0.219, 0.7295], ["O", 0.3927, 0.1627, 0.1191], ["Hf", 0.5792, 0.3075, 0.5026], ["Hf", 0.3638, 0.5845, 0.6454], ["O", 0.2386, 0.2941, 0.2973], ["O", 0.4927, 0.33, 0.3348], ["O", 0.7845, 0.9893, 0.3306], ["O", 0.2417, 0.0448, 0.2841], ["Hf", 0.0955, 0.1781, 0.2457], ["O", 0.3637, 0.7473, 0.7633], ["Hf", 0.9144, 0.8547, 0.3174], ["Dy", 0.9466, 0.0773, 0.9667], ["O", 0.8642, 0.3025, 0.5786], ["O", 0.6884, 0.4484, 0.4485], ["O", 0.543, 0.0675, 0.2626], ["Hf", 0.1637, 0.4644, 0.2477], ["O", 0.4525, 0.4185, 0.5997], ["O", 0.08, 0.8756, 0.9779], ["O", 0.3408, 0.9154, 0.494], ["Hf", 0.8643, 0.3555, 0.7572], ["O", 0.1231, 0.082, 0.0855], ["O", 0.9038, 0.5526, 0.5628], ["Hf", 0.1958, 0.9182, 0.1353], ["O", 0.5986, 0.2449, 0.6755], ["O", 0.702, 0.5643, 0.1172], ["O", 0.8359, 0.6888, 0.9279], ["Dy", 0.4935, 0.9687, 0.084], ["O", 0.2744, 0.6483, 0.4971], ["O", 0.9943, 0.8265, 0.4847], ["O", 0.1839, 0.5552, 0.6974], ["O", 0.285, 0.59, 0.2237], ["Hf", 0.2085, 0.8263, 0.8374], ["O", 0.4953, 0.1709, 0.8909], ["O", 0.5276, 0.9687, 0.6572], ["O", 0.7431, 0.4965, 0.7405], ["Dy", 0.2791, 0.1306, 0.9295], ["O", 0.3227, 0.3323, 0.9469], ["O", 0.5743, 0.8328, 0.358], ["Dy", 0.8802, 0.1257, 0.4766], ["O", 0.064, 0.5036, 0.3933], ["O", 0.5824, 0.9208, 0.8862], ["Hf", 0.385, 0.1757, 0.3111], ["O", 0.7621, 0.0228, 0.6019], ["O", 0.0941, 0.1417, 0.8551], ["O", 0.5967, 0.6854, 0.8832], ["O", 0.0509, 0.3531, 0.7468], ["O", 0.0247, 0.5333, 0.1358], ["O", 0.8299, 0.8051, 0.1447], ["Dy", 0.0804, 0.6446, 0.5575], ["O", 0.3143, 0.9349, 0.9839], ["O", 0.257, 0.9867, 0.7524], ["O", 0.7063, 0.0135, 0.0705], ["O", 0.4671, 0.1472, 0.4834], ["O", 0.2077, 0.6615, 0.9616], ["Hf", 0.7194, 0.1289, 0.2124], ["Hf", 0.1224, 0.1922, 0.6864], ["Hf", 0.367, 0.0516, 0.6188], ["Hf", 0.7266, 0.8336, 0.9718], ["O", 0.2216, 0.136, 0.529], ["Dy", 0.7163, 0.6215, 0.5635], ["Hf", 0.6215, 0.4479, 0.2493], ["O", 0.8343, 0.9453, 0.8639], ["Dy", 0.1926, 0.4736, 0.8709], ["O", 0.3822, 0.5038, 0.8127], ["Dy", 0.3952, 0.6479, 0.069], ["O", 0.8198, 0.4234, 0.2627], ["Dy", 0.6127, 0.996, 0.4572], ["O", 0.5849, 0.3957, 0.9032], ["O", 0.5464, 0.607, 0.3084], ["Hf", 0.458, 0.335, 0.7743], ["O", 0.648, 0.2849, 0.1393], ["O", 0.8, 0.7177, 0.377], ["O", 0.8679, 0.432, 0.9419], ["O", 0.7244, 0.7835, 0.6803], ["O", 0.7036, 0.1972, 0.4006], ["O", 0.8294, 0.1998, 0.8374], ["Hf", 0.8961, 0.4187, 0.4344], ["O", 0.0114, 0.0277, 0.3357], ["O", 0.3501, 0.8259, 0.1882], ["O", 0.0885, 0.3253, 0.1264], ["Hf", 0.5447, 0.8002, 0.7405], ["Hf", 0.4883, 0.305, 0.0394], ["Dy", 0.3953, 0.7413, 0.3724], ["O", 0.0766, 0.7912, 0.7198], ["O", 0.9872, 0.2686, 0.3704], ["O", 0.5187, 0.6785, 0.5918], ["O", 0.0705, 0.8091, 0.2191], ["Hf", 0.6721, 0.7251, 0.243]]}, "run_times": ["r²SCAN and HSE06 on the channel's crystal in our DFT code (8 atoms): 8 s on 16 vCPUs (Intel Xeon).", "melt, quench and vibrations of the glass with PET-MAD, 6 runs (98 atoms): 1,122 to 1,716 s each on 4 vCPUs (AMD EPYC, Intel Xeon).", "r²SCAN relaxation of the glass in our DFT code, 6 runs (98 atoms): 154 to 980 s each on 16 vCPUs (Intel Xeon).", "levels of the glass in our DFT code, once with HSE06 and twice with dielectric-dependent PBE0, 6 runs (98 atoms): 552 to 816 s each on 16 vCPUs (AMD EPYC, Intel Xeon).", "melt and quench of the insulator on the channel with PET-MAD, 10 runs (278 atoms): 768 to 1,799 s each on 16 vCPUs (AMD EPYC, Intel Xeon).", "r²SCAN relaxation of the stack in our DFT code, 10 runs (374 atoms): 291 to 615 s each on 16 vCPUs (AMD EPYC, Intel Xeon)."]}